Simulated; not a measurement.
{"formula": "TiFe14Ge", "space_group": "Cmmm", "property": "orbital make-up of the electronic states", "method": {"name": "r²SCAN, with Löwdin's projections of the states", "program": "our DFT code", "known_error": "In our tests on 61 crystals, our DFT code and VASP agreed within 0.05 eV on a centre and 1 point on a share nine times in ten, but another choice of orbitals often changes a share by 10 to 60% of itself, and typically moves a centre by 0.1 eV, or by 0.3 for an early metal's d and 0.7 for a metal's p."}, "notes": ["Our DFT code projects the states on free atoms' orbitals, made orthogonal by Löwdin's method, and our own script averages over energy, so counts and shares are approximate.", "A shell's centre is the mean energy of the middle 80% of its filled states, over all its element's atoms, and its marks are the means around their 10% and 90% points. Its count includes its share of the bonds, so a formally empty shell has one too.", "Energies are from the Fermi level, and states are counted down to −12 eV, or −17 for Ti 3d, Ge 4s and Ge 4p. A shell may have gaps between its marks, so its centre is a mean and needn't be a level. Weight in a distant band can pull a mark far out, and the centre too.", "Densities of states are of both spins, and are converged to about 5%, except beside narrow peaks and in dips. Those at the Fermi level are averaged over about 0.1 eV, so beside a steep edge they take in its tail.", "The rest of the states lies in shells that aren't named, such as most elements' outer s, or in no orbital, as between the atoms. Most metals' empty p shells aren't projected on, so their neighbours' counts and shares take in part of that weight.", "The remaining notes are on the crystal's structure and ground state.", "r²SCAN puts the magnetic metals Cr, Fe and Co too low in energy beside many of their compounds, so one that has been made can seem unstable, most of all where that element is among its competing phases.", "r²SCAN can give a metal moments that are too large, or that the real one lacks, and can choose the wrong order."], "values": {"filled_shells": {"Ti 3d": {"electrons_per_atom": 3.0, "centre_eV": -2.29, "lower_mark_eV": -4.6, "upper_mark_eV": -0.7}, "Fe 3d": {"electrons_per_atom": 6.8, "centre_eV": -2.4, "lower_mark_eV": -4.4, "upper_mark_eV": -0.8}, "Ge 4s": {"electrons_per_atom": 1.5, "centre_eV": -9.98, "lower_mark_eV": -11.0, "upper_mark_eV": -4.4}, "Ge 4p": {"electrons_per_atom": 3.4, "centre_eV": -4.39, "lower_mark_eV": -6.6, "upper_mark_eV": -1.3}}, "states_at_the_fermi_level_per_eV_per_atom": 0.49, "mean_states_per_eV_per_atom_in_ranges_from_the_fermi_level": {"−1.5 to 0 eV": 1.27, "−0.3 to 0 eV": 0.6, "0 to 0.3 eV": 0.5, "0 to 1.5 eV": 0.51}, "shares_at_the_fermi_level_percent": {"Fe 3d": 80, "Ti 3d": 4, "Ge 4p": 2, "the rest": 14}, "states_at_the_fermi_level_per_eV_per_atom_of_its_element": {"Ti 3d": 0.28, "Fe 3d": 0.45, "Ge 4s": 0.026, "Ge 4p": 0.19}}, "structure": {"cell": {"a": 5.793, "b": 8.152, "c": 8.151}, "sites": [["Ti", "2a", 0, 0, 0], ["Fe", "2c", 0.5, 0, 0.5], ["Fe", "2d", 0, 0, 0.5], ["Fe", "4e", 0.25, 0.25, 0], ["Fe", "4f", 0.25, 0.25, 0.5], ["Fe", "8n", 0, 0.2513, 0.2507], ["Fe", "8o", 0.2488, 0, 0.2576], ["Ge", "2b", 0.5, 0, 0]], "relaxed_in": "r²SCAN", "starting_structure": "a calculated one from the Alexandria database"}, "ground_state": {"method": "r²SCAN", "program": "our DFT code", "energy_above_hull_meV_per_atom": 31, "magnetic_order": "ferrimagnetic"}, "notes_on_the_results": {"notes": ["Within 1.5 eV of the Fermi level the density of states, per eV and atom and averaged over about 0.1 eV, is highest (1.80) at −1.40 eV. Within 1.5 eV of the Fermi level it is lowest (0.41) at +0.45 eV."]}, "run_times": {"this_property": ["Our DFT code, r²SCAN single point with density of states (16 atoms, 320 k-points, 1,568-point k-mesh for the density of states, spin-polarised): 2.6 min on 16 vCPUs (Intel Xeon)."]}}